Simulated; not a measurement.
{"formula": "BaCu2GeSeS3", "space_group": "P1", "property": "surface energy and band edges", "of": {"face": "(1 0 0)", "terminations": ["half a plane of Ba, with S at 0.96 Å beneath it as cut", "half a plane of Ba, with S at 0.88 Å beneath it as cut"]}, "method": {"name": "r²SCAN on a slab", "program": "dft"}, "notes": ["The cut leaves half of one plane on each side, and a face that ends in a whole plane can have very different values.", "The slab's two sides differ, so its energy and stress are their means, and any pair of numbers is in the order of the terminations.", "The slab is bare and stoichiometric. A learned potential (PET-OMat) chose its cut.", "The remaining notes are on the crystal's structure and ground state.", "r²SCAN puts Cu's and Ag's filled d levels too high, so such a compound's gap is typically 0.6 to 1.1 eV too narrow, and can close."], "caution": "Some of these results are doubtful; see the notes after them.", "structure": {"cell": {"a": 6.283, "b": 6.287, "c": 6.332, "alpha": 60.86, "beta": 80.69, "gamma": 61.14}, "sites": [["Ba", "1a", 0, 0, 0], ["Cu", "1a", 0.3333, 0.4901, 0.6599], ["Cu", "1a", 0.6691, 0.4962, 0.3522], ["Ge", "1a", 0.5043, 0.9819, 0.513], ["Se", "1a", 0.4884, 0.3818, 0.1643], ["S", "1a", 0.1747, 0.9377, 0.5024], ["S", "1a", 0.5076, 0.0394, 0.8345], ["S", "1a", 0.8398, 0.6135, 0.5195]], "relaxed_in": "r²SCAN", "starting_structure": "a calculated one from the Open Quantum Materials Database", "slab": {"atoms": 64, "thickness_A": 21.9, "surface_cell": {"a": 6.29, "b": 11.06, "gamma": 90.6}}}, "values": {"mean_surface_energy_J_per_m2": null, "ionisation_energy_eV": null, "electron_affinity_eV": null}, "ground_state": {"method": "r²SCAN", "program": "dft", "energy_above_hull_meV_per_atom": 49, "magnetic_order": "none"}, "notes_on_the_results": {"notes": ["As cut, the slab has an electric field inside, from a polar cut or from charge that passes between its sides, and it wasn't relaxed. Another termination of this face needn't have one. Such a field tilts a slab's levels, and makes its energy depend on its thickness. So its figures are unreliable, and none is given as a value.", "The cut breaks 8.6 Ba–S (3.28 to 3.35 Å) and 2.9 Ba–Se (3.33 to 3.34 Å) bonds per nm², besides 2.9 Cu–S (2.98 Å) contacts, for the two new faces together."], "on_the_method": {"known_error": "None applies, since it gives no value."}}, "run_times": {"this_property": ["The learned potential PET-OMat, first guess at the structure, which DFT may not use (8 atoms): 13 s on 4 vCPUs (AMD EPYC).", "The learned potential PET-OMat, screening and relaxations of candidate slabs, 4 runs (at most 128 atoms): from 64 s (1 face) to 6.2 min (13 faces) on 16 vCPUs, summing to 13 min.", "r²SCAN single point, 9 runs: from 13 s (16 atoms, 105 k-points) to 99 s (48 atoms, 15 k-points, cell with vacuum) on 16 vCPUs, summing to 7.4 min.", "r²SCAN single point, 2 runs (8 atoms): 49 s (180 k-points) and 54 s (200 k-points) on 4 vCPUs (Intel Xeon).", "r²SCAN relaxation in a fixed cell, 3 runs (cell with vacuum): from 19 s (24 atoms, 12 k-points, 4 steps) to 1.9 min (40 atoms, 12 k-points, 11 steps) on 16 vCPUs, summing to 3.1 min.", "r²SCAN single point with band energies (40 atoms, 20 k-points, bands at 20 k-points, cell with vacuum): 46 s on 16 vCPUs (AMD EPYC).", "r²SCAN single point with band energies (8 atoms, 5×5×5 k-mesh, bands at 1 k-point): 37 s on 4 vCPUs (Intel Xeon).", "HSE06 single point with band energies (8 atoms, 5×5×5 k-mesh, bands at 1 k-point): 60 s on 16 vCPUs (AMD EPYC).", "Together these used 6.8 vCPU-hours.", "These runs were for 4 cuts of its faces together."]}}